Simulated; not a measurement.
{"material": "amorphous SiO₂/largely crystalline HfO₂ with an oxide layer of 75% Sc and 25% Ba", "family": "dipole layers between amorphous silica and largely crystalline hafnia", "design": {"dopant": "Ba", "codopant": "Sc", "share": 75}, "added_cations_1e14_per_cm2": {"Ba": 1.81, "Sc": 5.44}, "method": "Learned potentials made this structure. NEP89 quenched the two films, and PET-MAD relaxed them, and then, with every mass set to 25 u, melted the middle of the stack at 5000 K, held it at 3200 K for 4.5 ps, cooled it to 1400 K in 9 ps and then to 100 K, and relaxed it. r²SCAN at 500 eV (PAW, Γ point, dipole correction) then relaxed it for up to 12 steps, towards 0.12 eV/Å. Atoms tagged 0 stayed where the potentials put them, and those tagged 2 moved as one body. The undoped stacks' and crystalline oxides' values were calculated beforehand in the DFT code, with the same PAW files. A threshold shift is the vacuum step of a blank, which is the same stack with a layer of HfO₂, less this stack's.", "check_against_measurements": "This method missed its check: for six elements, differences between mean shifts were 0.32 V off, where 0.25 was allowed and predicting no change gives 0.44. That supports a large change's direction, and not its size. The other quantities are unchecked. No measured shift was compared for Ba. Measured with Sc alone, in other stacks: −0.05 V for a whole film of its oxide, with fixed charge taken out (Adachi et al., ECS Transactions 11(4), 157, 2007).", "limits": "There is no silicon channel, gate metal or fixed charge, and the layer was put at the interface by hand. The potentials have no explicit long-range electrostatics. PET-MAD's energies favour large dipoles more than r²SCAN's do, so it probably exaggerates differences between layers. The slab's free faces can set its gap. The melt's height is fixed by an assumed volume for each oxide, which the added thickness mostly repeats.", "note": "This is one small glass. Its step scatters from glass to glass by 0.6 to 1.2 V, depending on the layer, so only the mean of many is a prediction. A state's shares are as the DFT code divides it among the atoms, and another division would give other shares.", "zero_of_the_shifts": "The blank only adds HfO₂ to HfO₂, which should shift nothing, yet its vacuum step lies 0.26 ± 0.05 V from that of the stack with no layer, for an unknown cause. So the zero of these shifts is unsure by about that much, and those from the blank were mostly more negative than the measured ones.", "threshold_shift_of_all_cells_V": {"mean": -0.555, "standard_error": 0.081, "cells": 128, "mean_from_the_stack_with_no_layer": -0.291}, "r2SCAN": {"vacuum_step_hafnia_less_silica_eV": -0.838, "slab_gap_eV": 4.213, "highest_filled_state_shares": {"O": 0.94, "Si": 0.01, "Hf": 0.04, "Sc": 0.01, "Ba": 0.0}, "lowest_empty_state_shares": {"O": 0.29, "Si": 0.02, "Hf": 0.24, "Sc": 0.45, "Ba": 0.0}, "threshold_shift_V": -0.585, "largest_force_left_eV_per_angstrom": 0.119, "dopants": {"Ba": {"effective_coordination_number": 5.27, "oxygen_bond_angstrom": 2.737, "share_of_its_oxygens_on_Si": 0.64, "share_of_its_oxygens_on_Hf": 0.55}, "Sc": {"effective_coordination_number": 4.89, "oxygen_bond_angstrom": 2.08, "share_of_its_oxygens_on_Si": 0.48, "share_of_its_oxygens_on_Hf": 0.72}}, "Si_O_Si_bridges": 40, "oxygens_on_one_Si": 16, "O_O_bonds": 0}, "structure_from_the_learned_potentials": {"cell_angstrom": [10.5, 10.5, 29.0], "elements": "O O Si O O O O O O Si Si O Si Si Si O O O Si O O O Si O O O Si Si O O Si O O O Si O Si O O Si O O O O O Si O Si O Si Si O O Si Si Si O O O O O Si O O O O Si Si O O O O Hf Hf O Hf O O Hf O Hf O O Hf Hf O Hf O Hf O O O O O O Hf O O O O O Hf O Hf O O Hf Hf O O Hf O O O O O O O O O Hf O O O O Hf O O Hf Hf Hf O O Hf O Hf Hf O O O O O Hf O O O O O Sc O O O Sc Sc O O O Sc Sc Sc Ba O Ba", "tags": "1000010001111101010001000001111010010001110111011001110010010001001010101112121211112221212222111111221111212121222121221211221211112222222211221111111111111111111", "positions_angstrom": [[5.157, 4.358, 10.256], [2.27, 1.735, 8.477], [4.449, 5.534, 6.279], [8.019, 7.15, 5.287], [8.524, 3.012, 6.511], [0.788, 4.596, 10.501], [5.318, 6.712, 5.538], [0.569, 9.319, 8.727], [6.514, 10.289, 7.777], [3.037, 0.792, 9.653], [0.235, 8.346, 11.802], [5.66, 8.778, 9.712], [10.204, 1.573, 14.628], [0.637, 1.041, 11.587], [6.81, 8.898, 8.594], [10.086, 5.181, 13.316], [5.598, 1.404, 5.914], [8.326, 9.041, 9.225], [6.651, 0.181, 6.179], [6.735, 7.722, 7.485], [9.37, 0.597, 7.93], [5.518, 6.649, 11.564], [8.494, 4.187, 7.624], [1.124, 5.967, 8.402], [9.398, 8.479, 6.978], [2.342, 7.92, 7.256], [1.857, 1.486, 6.889], [9.978, 3.658, 10.255], [4.553, 0.668, 10.37], [4.799, 5.04, 14.868], [8.631, 4.678, 12.783], [7.057, 4.287, 8.324], [3.747, 4.85, 12.476], [2.818, 5.676, 6.185], [5.484, 4.293, 8.669], [4.338, 2.593, 13.716], [4.62, 2.615, 6.412], [8.17, 0.663, 5.742], [8.886, 5.684, 7.208], [4.42, 5.572, 11.162], [0.877, 7.355, 10.668], [6.18, 9.719, 12.065], [1.88, 10.378, 6.657], [3.083, 6.006, 10.305], [10.199, 2.098, 10.767], [1.484, 5.995, 10.002], [4.791, 5.529, 7.875], [3.808, 4.144, 13.925], [3.667, 9.032, 11.73], [1.972, 9.331, 7.891], [1.638, 6.504, 6.936], [8.75, 4.263, 11.158], [0.633, 1.543, 13.166], [4.863, 6.655, 15.356], [9.27, 1.555, 6.607], [6.573, 7.714, 5.865], [9.239, 7.909, 12.155], [0.367, 1.914, 6.33], [4.869, 4.063, 5.68], [7.825, 3.458, 13.45], [4.868, 2.918, 8.013], [9.285, 6.987, 6.325], [3.149, 9.836, 8.883], [7.807, 6.042, 13.256], [9.59, 3.572, 8.652], [6.321, 9.27, 5.392], [4.984, 9.6, 10.966], [9.541, 9.507, 8.234], [2.142, 1.128, 10.976], [3.066, 2.214, 6.092], [2.939, 10.055, 14.708], [0.346, 6.641, 5.934], [6.506, 6.906, 18.307], [8.562, 4.463, 19.59], [10.132, 0.489, 20.028], [3.165, 0.674, 22.176], [6.79, 0.354, 20.063], [8.415, 9.766, 21.697], [5.202, 9.612, 19.621], [6.663, 7.361, 23.71], [2.776, 1.595, 14.709], [4.726, 7.903, 18.693], [0.806, 3.404, 17.638], [4.692, 4.357, 19.585], [10.164, 5.922, 22.187], [3.161, 4.548, 23.661], [8.418, 3.257, 23.284], [8.083, 8.294, 14.551], [4.916, 8.509, 23.281], [6.887, 8.322, 19.777], [1.416, 7.038, 21.895], [4.913, 1.793, 21.89], [4.915, 7.04, 21.892], [3.162, 9.798, 23.644], [1.419, 0.64, 18.092], [8.418, 9.658, 19.403], [2.12, 8.624, 18.124], [1.275, 5.913, 17.85], [8.358, 5.799, 18.045], [10.138, 5.758, 19.952], [10.163, 7.36, 23.71], [3.165, 5.921, 22.187], [2.91, 3.19, 19.501], [1.322, 4.484, 19.446], [5.289, 2.742, 18.679], [8.942, 0.611, 14.671], [6.664, 5.924, 22.184], [3.699, 1.594, 18.359], [10.168, 2.108, 23.704], [3.465, 1.894, 16.411], [8.415, 8.512, 23.282], [10.202, 8.489, 19.31], [8.42, 4.516, 21.704], [1.419, 1.792, 21.885], [1.41, 9.764, 21.697], [10.241, 3.193, 19.957], [6.667, 9.804, 23.653], [3.238, 0.214, 20.035], [4.92, 9.765, 21.698], [10.169, 4.55, 23.662], [10.074, 1.911, 18.386], [3.165, 2.104, 23.71], [6.632, 5.407, 19.962], [8.406, 3.061, 18.182], [4.91, 4.514, 21.705], [4.914, 3.257, 23.286], [9.975, 6.06, 15.871], [6.665, 4.551, 23.655], [1.326, 9.77, 19.579], [9.602, 7.052, 14.071], [9.98, 7.069, 17.781], [3.036, 5.74, 19.985], [8.413, 7.041, 21.893], [10.167, 0.673, 22.177], [6.665, 2.11, 23.706], [1.415, 8.508, 23.282], [6.665, 0.675, 22.179], [3.167, 7.358, 23.713], [10.164, 9.802, 23.652], [8.416, 1.792, 21.891], [6.19, 6.767, 16.259], [8.863, 0.332, 17.741], [1.417, 3.256, 23.283], [1.415, 4.512, 21.702], [8.144, 8.307, 17.64], [9.952, 3.053, 15.218], [4.878, 0.071, 17.971], [0.26, 9.964, 11.482], [3.143, 8.472, 13.523], [4.843, 5.479, 17.988], [2.353, 3.838, 14.643], [10.47, 8.646, 16.255], [6.735, 7.772, 12.844], [8.655, 9.571, 16.029], [1.038, 8.018, 13.242], [5.001, 7.626, 14.031], [0.94, 1.003, 15.558], [1.648, 9.728, 16.478], [0.719, 4.431, 15.902], [3.182, 6.836, 18.009], [6.479, 1.922, 12.094], [3.405, 7.078, 15.944], [7.282, 3.987, 16.002]]}, "structure_after_r2SCAN": {"cell_angstrom": [10.5, 10.5, 29.0], "elements": "O O Si O O O O O O Si Si O Si Si Si O O O Si O O O Si O O O Si Si O O Si O O O Si O Si O O Si O O O O O Si O Si O Si Si O O Si Si Si O O O O O Si O O O O Si Si O O O O Hf Hf O Hf O O Hf O Hf O O Hf Hf O Hf O Hf O O O O O O Hf O O O O O Hf O Hf O O Hf Hf O O Hf O O O O O O O O O Hf O O O O Hf O O Hf Hf Hf O O Hf O Hf Hf O O O O O Hf O O O O O Sc O O O Sc Sc O O O Sc Sc Sc Ba O Ba", "tags": "1000010001111101010001000001111010010001110111011001110010010001001010101112121211112221212222111111221111212121222121221211221211112222222211221111111111111111111", "positions_angstrom": [[5.139, 4.293, 10.243], [2.27, 1.735, 8.477], [4.449, 5.534, 6.279], [8.019, 7.15, 5.287], [8.524, 3.012, 6.511], [0.829, 4.559, 10.479], [5.318, 6.712, 5.538], [0.569, 9.319, 8.727], [6.514, 10.289, 7.777], [3.052, 0.787, 9.635], [0.203, 8.308, 11.71], [5.637, 8.766, 9.665], [10.144, 1.469, 14.455], [0.624, 0.995, 11.48], [6.81, 8.898, 8.594], [10.117, 5.1, 13.21], [5.598, 1.404, 5.914], [8.322, 9.052, 9.223], [6.651, 0.181, 6.179], [6.735, 7.722, 7.485], [9.37, 0.597, 7.93], [5.567, 6.62, 11.369], [8.494, 4.187, 7.624], [1.124, 5.967, 8.402], [9.398, 8.479, 6.978], [2.342, 7.92, 7.256], [1.857, 1.486, 6.889], [10.011, 3.639, 10.226], [4.561, 0.661, 10.338], [4.807, 4.876, 14.652], [8.651, 4.6, 12.706], [7.057, 4.287, 8.324], [3.663, 4.931, 12.368], [2.818, 5.676, 6.185], [5.484, 4.293, 8.669], [4.241, 2.506, 13.381], [4.62, 2.615, 6.412], [8.17, 0.663, 5.742], [8.886, 5.684, 7.208], [4.423, 5.574, 11.067], [0.898, 7.335, 10.6], [6.182, 9.703, 11.989], [1.88, 10.378, 6.657], [3.11, 6.012, 10.188], [10.212, 2.059, 10.661], [1.506, 5.967, 9.98], [4.791, 5.529, 7.875], [3.754, 4.044, 13.713], [3.653, 8.982, 11.636], [1.972, 9.331, 7.891], [1.638, 6.504, 6.936], [8.759, 4.225, 11.082], [0.629, 1.528, 13.036], [4.897, 6.505, 15.071], [9.27, 1.555, 6.607], [6.573, 7.714, 5.865], [9.205, 7.848, 12.006], [0.367, 1.914, 6.33], [4.869, 4.063, 5.68], [7.846, 3.365, 13.334], [4.868, 2.918, 8.013], [9.285, 6.987, 6.325], [3.149, 9.836, 8.883], [7.825, 5.952, 13.141], [9.59, 3.572, 8.652], [6.321, 9.27, 5.392], [4.97, 9.578, 10.923], [9.541, 9.507, 8.234], [2.153, 1.085, 10.956], [3.066, 2.214, 6.092], [2.883, 9.923, 14.455], [0.346, 6.641, 5.934], [6.514, 6.736, 18.014], [8.59, 4.262, 19.26], [10.165, 0.306, 19.685], [3.196, 0.463, 21.816], [6.809, 0.184, 19.696], [8.446, 9.554, 21.337], [5.206, 9.451, 19.257], [6.695, 7.149, 23.351], [2.697, 1.449, 14.371], [4.718, 7.739, 18.356], [0.888, 3.193, 17.343], [4.718, 4.156, 19.223], [10.196, 5.71, 21.827], [3.192, 4.336, 23.301], [8.45, 3.046, 22.924], [8.028, 8.195, 14.336], [4.948, 8.297, 22.922], [6.884, 8.145, 19.464], [1.448, 6.826, 21.535], [4.945, 1.581, 21.531], [4.947, 6.828, 21.533], [3.194, 9.586, 23.284], [1.448, 0.439, 17.76], [8.429, 9.48, 19.091], [2.085, 8.41, 17.768], [1.295, 5.698, 17.482], [8.341, 5.613, 17.753], [10.177, 5.576, 19.575], [10.195, 7.148, 23.35], [3.196, 5.709, 21.828], [2.961, 2.983, 19.179], [1.366, 4.27, 19.106], [5.308, 2.587, 18.232], [8.895, 0.497, 14.393], [6.695, 5.713, 21.824], [3.713, 1.418, 17.972], [10.2, 1.896, 23.344], [3.434, 1.752, 16.05], [8.446, 8.3, 22.922], [10.216, 8.321, 19.01], [8.451, 4.305, 21.344], [1.45, 1.58, 21.525], [1.442, 9.552, 21.337], [10.279, 3.003, 19.632], [6.698, 9.592, 23.294], [3.274, 0.018, 19.669], [4.952, 9.553, 21.338], [10.201, 4.338, 23.302], [10.118, 1.73, 18.056], [3.196, 1.893, 23.351], [6.642, 5.202, 19.623], [8.438, 2.863, 17.879], [4.942, 4.302, 21.345], [4.946, 3.045, 22.926], [9.91, 5.901, 15.676], [6.697, 4.339, 23.296], [1.35, 9.582, 19.234], [9.611, 6.988, 13.965], [9.967, 6.868, 17.54], [3.062, 5.545, 19.62], [8.445, 6.829, 21.533], [10.198, 0.461, 21.818], [6.696, 1.899, 23.347], [1.446, 8.296, 22.922], [6.696, 0.463, 21.819], [3.199, 7.146, 23.353], [10.196, 9.59, 23.292], [8.448, 1.58, 21.531], [6.21, 6.637, 15.979], [8.889, 0.159, 17.437], [1.449, 3.045, 22.923], [1.446, 4.301, 21.342], [8.169, 8.13, 17.362], [9.887, 2.914, 15.099], [4.893, -0.1, 17.59], [0.214, 9.932, 11.402], [3.156, 8.28, 13.388], [4.856, 5.306, 17.642], [2.311, 3.736, 14.427], [10.414, 8.452, 15.878], [6.826, 7.714, 12.653], [8.615, 9.45, 15.776], [0.994, 7.952, 13.137], [5.049, 7.499, 13.78], [0.884, 0.859, 15.339], [1.594, 9.546, 16.145], [0.703, 4.321, 15.67], [3.187, 6.648, 17.67], [6.558, 1.852, 11.904], [3.41, 6.948, 15.592], [7.173, 3.801, 15.832]]}, "run_times": ["melt and quench of 2 cells with the learned potential PET-MAD, 64 runs (163 atoms): 2,089 to 5,390 s each on 4 vCPUs (AMD EPYC, Intel Xeon).", "r²SCAN relaxation, 128 runs (163 atoms): 116 to 1,160 s each on 16 vCPUs (AMD EPYC, Intel Xeon).", "HSE06 single point, 4 runs (163 atoms): 442 to 1,558 s each on 16 vCPUs (AMD EPYC, Intel Xeon)."]}